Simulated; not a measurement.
{"step": "Ru(CO)4* → Ru(CO)3* + CO*", "face": "Ru(0001)", "about": "Part of a network of reactions for the thermal atomic layer deposition of Ru on itself. The slab was cut from the crystal at rev-vdW-DF2's lattice (a = 2.711, c = 4.276 Å), and is 6.4 Å thick, with its lowest 50% of atoms held. In rev-vdW-DF2's tests of this slab with Cl, CO and an adatom, a finer k-mesh than the energies' moved an energy of adsorption by up to 0.01 eV (0.5%), a wider cell (where the site was the same) by 0.01 eV (0.6%), and more held layers by 0.07 eV (3.3%), where the percentages are of those energies' mean size.", "method": "Plane-wave PAW DFT in our DFT code. rev-vdW-DF2 made the structures and vibrations, from starts that learned potentials proposed, and r²SCAN+rVV10, optB88-vdW and RPBE are single points on those structures. optB88-vdW is close kin to rev-vdW-DF2, so their agreement shows little, and RPBE has no dispersion, so it binds large fragments too weakly. A star marks what is adsorbed. Each fragment is alone in its cell on a clean face, where a film that grows is crowded and rough. Energies are electronic, with no zero-point energy unless they say so. The slab is Ru64, with its lowest 32 atoms held, in a cell of 1.02 nm² by 25 Å, with a dipole correction. Its k-mesh is 2×2 shifted for structures and 3×3 shifted for energies, which are extrapolated from a Gaussian smearing of 0.2 eV. Each energy had a search for lower electronic states. rev-vdW-DF2's also tested for a magnet, and the other methods have spin only where it found one. Wavenumbers are with the slab held still, so by the reduced mass the stretch of a bond to one of its atoms is too low, by up to about half where that atom is much the lighter. Reactants and products are each at their lowest found, and apart, from runs that aren't among those timed here. For a metal complex that any cycle doses, a whole silane, H2, O2, O3 and N2O, that is only among the forms in which it lands from the gas. Free molecules and solids were relaxed in rev-vdW-DF2 too, in cells and meshes of their own, and each method has one cutoff for them and the slab. Atoms count as bonded within 1.22 times the sum of their covalent radii plus 0.1 Å, and hollows of different stacking aren't told apart.", "search": "The learned potential PET-MAD began 18 scans and 40 guesses with the bonds half made, and refined the lowest, which it also tried at 24 other places. Another learned potential climbed from 32 copies of the lowest tops. DFT tried 3 of the lowest paths, and a lower one may exist. Moves between sites and conformers are taken to be faster than the step. One calculator jumped between all these structures, which is the likely cause of any warning on its trajectory's energy.", "known_errors": ["Against 15 barriers of small molecules on Ru, Rh, Ir and NiAl, derived from measurements (three are those of functionals that match molecular beams, one of them RPBE), the mean absolute error was 0.41 eV (46% of the mean size) in rev-vdW-DF2, 0.50 (55%) in r²SCAN+rVV10, 0.35 (39%) in optB88-vdW and 0.16 (18%) in RPBE. On average rev-vdW-DF2 put the 7 from the gas 0.56 eV (77%) too low, the 5 splittings on the surface 0.29 eV (31%) too low and the 3 recombinations 0.28 eV (22%) too high. In rev-vdW-DF2, 29 differences between them of over 0.2 eV (0.87 on average) were 58% off, and 86% had the right sign. So rev-vdW-DF2 missed our pass mark (0.2 eV and 25%, with differences under 50% off and 85% right in sign). RPBE met it. Trends between faces are barely tested. No measured case had a halogen, a precursor or a large ligand, or was on Mo or a silicide.", "In all 26 whole reactions that were checked against tabulated enthalpies (of metal halides, carbonyls and RuO₄), all four methods put the way from the gaseous precursor to the film too far uphill, by a mean 1.6 to 1.9 eV a molecule (47% to 57% of the mean size). Their spread doesn't show this error, and how it's shared among the steps is unknown.", "A random 162 steps were searched again on PET-MAD alone, about three times as hard and from another seed. In rev-vdW-DF2 its top was over 0.1 eV lower (about 14% of a typical barrier) in 24, and that much higher in 11. Only 10 of the lower ones were converged saddles that lead to the products, and those were at most 0.5 eV lower.", "As a test of the program alone, VASP made r²SCAN+rVV10 single points on the same structures for 1099 steps of smaller fragments without spin. Its barriers differed from our DFT code's by a mean 0.004 eV (0.6% of their mean size), and by at most 0.03."], "outcome": "The top is a saddle that was converged on DFT's forces, with a negative curvature along its mode. DFT relaxations from its two sides gave the structures before and after it. Those could stop at 0.05 eV/Å, so either may be a shelf and no true minimum. The Ru–O distance is already 2.52 Å in the minimum before this saddle, which is past what counts as a bond. ", "top_above_the_reactants_eV": {"rev-vdW-DF2": 0.24, "r²SCAN+rVV10": 0.36, "optB88-vdW": 0.1, "RPBE": -0.13, "range": "0.49 eV, 236% of their mean size (0.26 eV without RPBE)"}, "top_above_the_free_molecule_eV": {"rev-vdW-DF2": -3.94, "r²SCAN+rVV10": -4.5, "optB88-vdW": -3.81, "RPBE": -2.25, "range": "2.25 eV, 62% of their mean size (0.69 eV without RPBE)", "signs": "agree"}, "reaction_energy_eV": {"rev-vdW-DF2": -0.49, "r²SCAN+rVV10": -0.46, "optB88-vdW": -0.59, "RPBE": -0.72, "range": "0.26 eV, 46% of their mean size (0.13 eV without RPBE)", "signs": "agree"}, "rates": {"about": "By transition-state theory, at kT/h over the highest in free energy of the top and the two sides, with no tunnelling, diffusion or count of equivalent paths. Where two fragments meet, a constant is per site, and is to be multiplied by both coverages. The adsorbate's atoms vibrate harmonically on a rigid slab, with imaginary modes and those under 50 cm⁻¹ raised to that, which understates the entropy of what is loosely bound.", "°C": [200, 300, 400], "forward": {"rev-vdW-DF2_zero_point_change_to_the_top_eV": 0.01, "rev-vdW-DF2_prefactor_over_the_top_at_300_°C_per_s": "5.5e+13", "log10_rate_constant_per_s": {"rev-vdW-DF2": [11.0, 11.5, 11.9], "r²SCAN+rVV10": [9.8, 10.5, 11.0], "optB88-vdW": [12.5, 12.8, 12.9], "RPBE": [13.0, 13.1, 13.1], "range": [3.2, 2.6, 2.1], "range_without_RPBE": [2.7, 2.3, 1.9]}}, "backward": {"rev-vdW-DF2_zero_point_change_to_the_top_eV": 0.0, "rev-vdW-DF2_prefactor_over_the_top_at_300_°C_per_s": "9.6e+12", "log10_rate_constant_per_s": {"rev-vdW-DF2": [5.2, 6.6, 7.5], "r²SCAN+rVV10": [4.3, 5.8, 6.9], "optB88-vdW": [5.6, 6.9, 7.8], "RPBE": [4.7, 6.1, 7.0], "range": [1.3, 1.1, 0.9], "range_without_RPBE": [1.3, 1.1, 0.9]}}, "from_the_gas": {"about": "Of an ideal gas that is trapped at every collision, and then either leaves or takes this step, on 15 sites a nm².", "collisions_per_site_and_s_at_10_Pa": [5500.0, 5000.0, 4600.0], "log10_chance_per_collision": {"rev-vdW-DF2": [0.0, 0.0, 0.0], "r²SCAN+rVV10": [0.0, 0.0, 0.0], "optB88-vdW": [0.0, 0.0, 0.0], "RPBE": [0.0, 0.0, 0.0], "range": [0.0, 0.0, 0.0], "range_without_RPBE": [0.0, 0.0, 0.0]}}}, "in_rev-vdW-DF2": {"apart": {"Ru(CO)4*": "Ru to 3 Ru; C to 2 Ru (×2); O to 1 Ru (×2); C to 3 Ru", "Ru(CO)3*": "Ru to 3 Ru; C to 3 Ru; C to 1 Ru (×2)", "CO*": "C to 1 Ru"}, "along_the_path": {"before": {"eV_against_the_top_on_the_structures_mesh": -0.01, "parting_Ru1–O3_Å": 2.52, "bonded": "Ru to 3 Ru; C to 3 Ru; C to 1 Ru"}, "top": {"eV_against_the_top_on_the_structures_mesh": 0.0, "parting_Ru1–O3_Å": 2.75, "bonded": "Ru to 3 Ru; C to 3 Ru; C to 1 Ru; O to 1 Ru"}, "after": {"eV_against_the_top_on_the_structures_mesh": -0.12, "parting_Ru1–O3_Å": 3.85, "bonded": "Ru to 3 Ru; C to 3 Ru (×2); O to 1 Ru"}}, "at_the_top": {"bonds_to_the_slab_Å": {"Ru1–Ru(s)": [2.67, 2.79, 2.85], "C2–Ru(s)": [2.06, 2.08, 2.16], "C6–Ru(s)": [2.03], "O7–Ru(s)": [2.32]}, "own_bonds_Å": {"C2–O3": 1.22, "Ru1–C4": 1.9, "C4–O5": 1.15, "Ru1–C6": 1.94, "C6–O7": 1.23, "Ru1–C8": 1.9, "C8–O9": 1.15}, "bader_charge_e": -0.77, "bader_charges_e": {"Ru1": 0.61, "C2": 0.5, "O3": -1.06, "C4": 0.94, "O5": -1.09, "C6": 0.56, "O7": -1.09, "C8": 0.95, "O9": -1.09}, "work_function_eV": {"clean": 5.3, "with_it": 5.74}, "d_band_centre_of_the_bonded_atoms_when_clean_eV": -1.46, "largest_move_of_a_slab_atom_Å": 0.1, "wavenumbers_cm-1": "9i 30 49 50 69 79 115 128 144 155 247 255 320 353 354 368 404 428 432 460 478 518 593 1509 1556 1972 2016", "structure_Å": "Ru1 0.00 0.00 2.28; C2 2.95 -0.06 1.41; O3 2.73 0.14 2.59; C4 -0.24 1.54 3.37; O5 -0.46 2.47 4.01; C6 -1.83 -0.43 1.83; O7 -3.00 -0.53 2.21; C8 0.17 -1.17 3.77; O9 0.25 -1.88 4.68; Ru(s) -1.08 -0.84 -0.02; Ru(s) 0.26 1.61 0.02; Ru(s) 1.57 -0.81 0.06; Ru(s) 2.99 1.62 0.05; Ru(s) 4.34 -0.81 0.09; Ru(s) -3.80 -0.78 0.05"}}, "notes": ["In RPBE the top lies below the reactants or the products, so the barrier is only the rise to the higher of those."], "doubts": ["Some of these results are doubtful; see the notes after them."], "notes_on_the_results": {"doubts": ["Ru(CO)4* has a ligand that touches its Ru only by another atom than the usual C, which is 2.64 Å away.", "Ru(CO)3* has a ligand that touches its Ru only by another atom than the usual C, which is 2.60 Å away.", "On PET-MAD the molecule broke as it landed in 18 of 112 tries, so it probably also has a faster way to split than this one."]}, "run_times": ["a search for a fragment's poses with the learned potential PET-MAD (73 atoms): 1,491 s on 16 vCPUs (AMD EPYC).", "a search for a step's saddles with the learned potential PET-MAD (73 atoms): 1,505 s on 16 vCPUs (AMD EPYC).", "rev-vdW-DF2 search for a saddle and its ends in our DFT code, with the learned potential PET-MAD choosing the steps, 5 runs (73 atoms): 283 to 1,852 s each on 16 vCPUs (AMD EPYC).", "rev-vdW-DF2 relaxation of a slab in our DFT code (64 atoms): 29 s on 16 vCPUs (AMD EPYC).", "rev-vdW-DF2 single point on a slab in our DFT code, with a search for lower electronic states, 3 runs (64 to 73 atoms): 18 to 319 s each on 16 vCPUs (AMD EPYC).", "r²SCAN+rVV10 single point on a slab in our DFT code, with a search for lower electronic states, 2 runs (64 to 73 atoms): 115 to 179 s each on 16 vCPUs (AMD EPYC).", "optB88-vdW single point on a slab in our DFT code, with a search for lower electronic states, 2 runs (64 to 73 atoms): 35 to 65 s each on 16 vCPUs (AMD EPYC).", "RPBE single point on a slab in our DFT code, with a search for lower electronic states, 2 runs (64 to 73 atoms): 31 to 48 s each on 16 vCPUs (AMD EPYC).", "searches for saddles and their ends with a learned potential, and not DFT (73 atoms): 22 s on one shared H100.", "rev-vdW-DF2 force constants of an adsorbate by finite differences in our DFT code, 2 runs (73 atoms): 406 to 607 s each on 16 vCPUs (AMD EPYC)."]}